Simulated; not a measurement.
{"step": "CH4* → CH3* + H*", "face": "CoSi(100)", "about": "Part of a network of reactions for the thermal atomic layer deposition of CoSi on itself. The slab was cut from the crystal at rev-vdW-DF2's lattice (a = 4.419 Å), and is 7.5 Å thick, with its lowest 50% of atoms held and Co and Si outermost. In rev-vdW-DF2 it had the lowest surface energy, by only 1 to 3%, of 29 endings of 6 low-index faces that aren't polar, each in its smallest cell, at chemical potentials midway between those of the film's equilibria with its two neighbouring solids. In rev-vdW-DF2's tests of this slab with Cl, CO and an adatom, a finer k-mesh than the energies' moved an energy of adsorption by up to 0.008 eV (0.5%), a wider cell (where the site was the same) by 0.005 eV (0.3%), and more held layers by 0.01 eV (0.7%), where the percentages are of those energies' mean size. The clean slab has no moment in rev-vdW-DF2, but r²SCAN+rVV10 has a magnetic state that is 20 meV an atom lower, which isn't used.", "method": "Plane-wave PAW DFT in our DFT code. rev-vdW-DF2 made the structures and vibrations, from starts that learned potentials proposed, and r²SCAN+rVV10, optB88-vdW and RPBE are single points on those structures. optB88-vdW is close kin to rev-vdW-DF2, so their agreement shows little, and RPBE has no dispersion, so it binds large fragments too weakly. A star marks what is adsorbed. Each fragment is alone in its cell on a clean face, where a film that grows is crowded and rough. Energies are electronic, with no zero-point energy unless they say so. The slab is Co48Si48, with its lowest 48 atoms held, in a cell of 1.17 nm² by 25 Å, with a dipole correction. Its k-mesh is 2×2 shifted for structures and 3×3 for energies, which are extrapolated from a Gaussian smearing of 0.2 eV. Each energy had a search for lower electronic states. rev-vdW-DF2's also tested for a magnet, and the other methods have spin only where it found one. Wavenumbers are with the slab held still, so by the reduced mass the stretch of a bond to one of its atoms is too low, by up to about half where that atom is much the lighter. Reactants and products are each at their lowest found, and apart, from runs that aren't among those timed here. Free molecules and solids were relaxed in rev-vdW-DF2 too, in cells and meshes of their own, and each method has one cutoff for them and the slab. Atoms count as bonded within 1.22 times the sum of their covalent radii plus 0.1 Å, and hollows of different stacking aren't told apart.", "search": "The learned potential PET-MAD began 18 scans and 40 guesses with the bonds half made, and refined the lowest, which it also tried at 24 other places. Another learned potential climbed from 32 copies of the lowest tops. DFT tried 2 of the lowest paths, and a lower one may exist. Moves between sites and conformers are taken to be faster than the step. One calculator jumped between all these structures, which is the likely cause of any warning on its trajectory's energy.", "known_errors": ["Against 15 barriers of small molecules on Ru, Rh, Ir and NiAl, derived from measurements (three are those of functionals that match molecular beams, one of them RPBE), the mean absolute error was 0.41 eV (46% of the mean size) in rev-vdW-DF2, 0.50 (55%) in r²SCAN+rVV10, 0.35 (39%) in optB88-vdW and 0.16 (18%) in RPBE. On average rev-vdW-DF2 put the 7 from the gas 0.56 eV (77%) too low, the 5 splittings on the surface 0.29 eV (31%) too low and the 3 recombinations 0.28 eV (22%) too high. In rev-vdW-DF2, 29 differences between them of over 0.2 eV (0.87 on average) were 58% off, and 86% had the right sign. So rev-vdW-DF2 missed our pass mark (0.2 eV and 25%, with differences under 50% off and 85% right in sign). RPBE met it. Trends between faces are barely tested. No measured case had a halogen, a precursor or a large ligand, or was on Mo or a silicide.", "A random 162 steps were searched again on PET-MAD alone, about three times as hard and from another seed. In rev-vdW-DF2 its top was over 0.1 eV lower (about 14% of a typical barrier) in 24, and that much higher in 11. Only 10 of the lower ones were converged saddles that lead to the products, and those were at most 0.5 eV lower.", "As a test of the program alone, VASP made r²SCAN+rVV10 single points on the same structures for 1099 steps of smaller fragments without spin. Its barriers differed from our DFT code's by a mean 0.004 eV (0.6% of their mean size), and by at most 0.03."], "outcome": "The top is a saddle that was converged on DFT's forces, with a negative curvature along its mode. DFT relaxations from its two sides gave the structures before and after it. Those could stop at 0.05 eV/Å, so either may be a shelf and no true minimum.", "top_above_the_reactants_eV": {"rev-vdW-DF2": 0.68, "r²SCAN+rVV10": 0.67, "optB88-vdW": 0.75, "RPBE": 0.81, "range": "0.14 eV, 19% of their mean size (0.08 eV without RPBE)"}, "top_above_the_free_molecule_eV": {"rev-vdW-DF2": 0.46, "r²SCAN+rVV10": 0.38, "optB88-vdW": 0.51, "RPBE": 0.95, "range": "0.57 eV, 99% of their mean size (0.13 eV without RPBE)", "signs": "agree"}, "reaction_energy_eV": {"rev-vdW-DF2": 0.16, "r²SCAN+rVV10": 0.09, "optB88-vdW": 0.22, "RPBE": 0.34, "range": "0.25 eV, 123% of their mean size (0.13 eV without RPBE)", "signs": "agree"}, "rates": {"about": "By transition-state theory, at kT/h over the highest in free energy of the top and the two sides, with no tunnelling, diffusion or count of equivalent paths. Where two fragments meet, a constant is per site, and is to be multiplied by both coverages. The adsorbate's atoms vibrate harmonically on a rigid slab, with imaginary modes and those under 50 cm⁻¹ raised to that, which understates the entropy of what is loosely bound.", "°C": [200, 300, 400], "forward": {"rev-vdW-DF2_zero_point_change_to_the_top_eV": -0.1, "rev-vdW-DF2_prefactor_over_the_top_at_300_°C_per_s": "2.0e+11", "log10_rate_constant_per_s": {"rev-vdW-DF2": [5.1, 6.1, 6.9], "r²SCAN+rVV10": [5.1, 6.2, 7.0], "optB88-vdW": [4.4, 5.6, 6.4], "RPBE": [3.7, 5.0, 5.9], "range": [1.4, 1.2, 1.1], "range_without_RPBE": [0.7, 0.6, 0.6]}}, "backward": {"rev-vdW-DF2_zero_point_change_to_the_top_eV": 0.0, "rev-vdW-DF2_prefactor_over_the_top_at_300_°C_per_s": "2.7e+13", "log10_rate_constant_per_s": {"rev-vdW-DF2": [7.8, 8.9, 9.6], "r²SCAN+rVV10": [7.1, 8.3, 9.1], "optB88-vdW": [7.8, 8.8, 9.6], "RPBE": [8.3, 9.3, 10.0], "range": [1.2, 1.0, 0.9], "range_without_RPBE": [0.7, 0.6, 0.5]}}, "from_the_gas": {"about": "Of an ideal gas that is trapped at every collision, and then either leaves or takes this step, on 15 sites a nm².", "collisions_per_site_and_s_at_10_Pa": [20000.0, 18000.0, 17000.0], "log10_chance_per_collision": {"rev-vdW-DF2": [-6.5, -5.6, -5.0], "r²SCAN+rVV10": [-5.6, -4.9, -4.4], "optB88-vdW": [-7.0, -6.0, -5.4], "RPBE": [-11.6, -9.9, -8.6], "range": [6.0, 5.0, 4.2], "range_without_RPBE": [1.4, 1.1, 1.0]}}}, "in_rev-vdW-DF2": {"apart": {"CH4*": "no bond to the slab", "CH3*": "C to 1 Co and 1 Si; H to 1 Co", "H*": "H to 1 Co and 1 Si"}, "along_the_path": {"before": {"eV_against_the_top_on_the_structures_mesh": -0.69, "parting_C1–H5_Å": 1.12, "bonded": "no bond to the slab"}, "top": {"eV_against_the_top_on_the_structures_mesh": 0.0, "parting_C1–H5_Å": 1.67, "bonded": "C to 1 Co; H to 1 Co"}, "after": {"eV_against_the_top_on_the_structures_mesh": -0.1, "parting_C1–H5_Å": 2.17, "bonded": "C to 1 Co; H to 1 Co and 1 Si"}}, "at_the_top": {"bonds_to_the_slab_Å": {"C1–Co(s)": [2.08], "H5–Co(s)": [1.51]}, "own_bonds_Å": {"C1–H2": 1.1, "C1–H3": 1.1, "C1–H4": 1.1}, "bader_charge_e": -0.28, "bader_charges_e": {"C1": -0.19, "H2": 0.01, "H3": 0.01, "H4": 0.02, "H5": -0.14}, "work_function_eV": {"clean": 4.79, "with_it": 4.67}, "d_band_centre_of_the_bonded_atoms_when_clean_eV": -1.05, "largest_move_of_a_slab_atom_Å": 0.18, "wavenumbers_cm-1": "688i 106 162 176 383 426 822 840 1188 1410 1417 1872 2944 3030 3040", "structure_Å": "C1 0.00 0.00 2.12; H2 -0.76 -0.44 2.79; H3 1.00 -0.20 2.53; H4 -0.16 1.08 2.06; H5 0.07 -1.43 1.27; Co(s) -0.14 -0.50 0.10"}}, "notes": ["In RPBE the reactant lies above the free molecule at this structure, so that method's rates here mean little.", "No barrier was sought between the gas and its adsorbed state."], "run_times": ["a search for a fragment's poses with the learned potential PET-MAD (101 atoms): 212 s on 16 vCPUs (AMD EPYC).", "a search for a step's saddles with the learned potential PET-MAD (101 atoms): 743 s on 16 vCPUs (AMD EPYC).", "rev-vdW-DF2 search for a saddle and its ends in our DFT code, with the learned potential PET-MAD choosing the steps (101 atoms): 695 s on 16 vCPUs (AMD EPYC).", "rev-vdW-DF2 relaxation of a slab in our DFT code (96 atoms): 26 s on 16 vCPUs (AMD EPYC).", "rev-vdW-DF2 single point on a slab in our DFT code, with a search for lower electronic states, 3 runs (96 to 101 atoms): 18 to 813 s each on 16 vCPUs (AMD EPYC).", "r²SCAN+rVV10 single point on a slab in our DFT code, with a search for lower electronic states, 2 runs (96 to 101 atoms): 173 to 269 s each on 16 vCPUs (AMD EPYC).", "optB88-vdW single point on a slab in our DFT code, with a search for lower electronic states, 2 runs (96 to 101 atoms): 42 to 71 s each on 16 vCPUs (AMD EPYC).", "RPBE single point on a slab in our DFT code, with a search for lower electronic states, 2 runs (96 to 101 atoms): 36 to 63 s each on 16 vCPUs (AMD EPYC).", "searches for saddles and their ends with a learned potential, and not DFT (101 atoms): 18 s on one shared H100.", "rev-vdW-DF2 force constants of an adsorbate by finite differences in our DFT code (101 atoms): 787 s on 16 vCPUs (AMD EPYC)."]}